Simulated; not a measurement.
{"formula": "CuSeO3·2H2O", "space_group": "P2_12_12_1", "property": "relaxed structure and formation energy", "method": {"name": "r²SCAN", "program": "dft", "known_error": "On oxides and halides in our tests, it missed measured formation enthalpies by 0.07 eV per atom and volumes by 1% on average. Its competing phases and elements may have used one too. Put on one zero, their energies agreed within 0.13 meV per atom in nine of ten, but about one magnetic run in fifty ended in another state."}, "notes": ["The hull is built from a list of measured and predicted phases of these elements, in the same method. Most of those were relaxed by a learned potential and then loosely by DFT, which in a few left the potential's cell as it was.", "In our tests the cohesive energies of 22 transition metals missed by 0.4 eV per atom on average, and a compound carries its elements' errors in proportion.", "The formation energy leaves out zero-point energy, which matters with so much hydrogen.", "A label such as H1 counts that element's sites, in the structure's order.", "The formation energy is relative to fcc Cu, H₂ molecules, trigonal Se and O₂ molecules.", "Our list of phases has no other structure of this formula, so none was compared.", "r²SCAN binds monovalent Cu in oxides too weakly against divalent Cu and the metal, by about 0.1 eV for each Cu atom in our test against measurement. So it makes Cu₂O unstable against CuO and Cu, though the real one is stable.", "r²SCAN can choose the wrong magnetic order, or give one to a crystal that really has none."], "caution": "Some of these results are doubtful; see the notes after them.", "structure": {"cell": {"a": 6.604, "b": 7.367, "c": 9.175}, "sites": [["Cu", "4a", 0.2275, 0.0381, 0.0971], ["H", "4a", 0.0103, 0.449, 0.1576], ["H", "4a", 0.0691, 0.6476, 0.1809], ["H", "4a", 0.121, 0.3158, 0.9439], ["H", "4a", 0.1904, 0.624, 0.541], ["Se", "4a", 0.0223, 0.7911, 0.8597], ["O", "4a", 0.0018, 0.9793, 0.9685], ["O", "4a", 0.019, 0.8915, 0.6903], ["O", "4a", 0.0463, 0.064, 0.3102], ["O", "4a", 0.188, 0.2958, 0.0399], ["O", "4a", 0.223, 0.2176, 0.6382]], "relaxed_in": "r²SCAN", "before_relaxation": {"source": "a measured one from the Crystallography Open Database", "space_group": "P2_12_12_1", "cell": {"a": 6.674, "b": 7.398, "c": 9.161}, "sites": [["Cu", "4a", 0.2218, 0.036, 0.1014], ["H", "4a", 0.0002, 0.4235, 0.1498], ["H", "4a", 0.0768, 0.6596, 0.1981], ["H", "4a", 0.1536, 0.2769, 0.9509], ["H", "4a", 0.1786, 0.6562, 0.5325], ["Se", "4a", 0.0183, 0.7928, 0.8594], ["O", "4a", 0.0012, 0.9782, 0.9696], ["O", "4a", 0.0206, 0.892, 0.6914], ["O", "4a", 0.041, 0.0606, 0.3097], ["O", "4a", 0.1922, 0.294, 0.0372], ["O", "4a", 0.2235, 0.2221, 0.6382]]}}, "values": {"formation_energy_eV_per_atom": -0.938, "energy_above_hull_meV_per_atom": 0, "cohesive_energy_eV_per_atom": 3.66, "band_gap_eV": 1.76, "gap_is_direct": false, "least_direct_gap_eV": 1.77, "density_g_per_cm3": 3.37, "volume_Å3_per_atom": 10.14, "magnetic_order": "antiferromagnetic", "kind_of_order_is_decided_in_this_method": true, "net_moment_μB_per_formula_unit": 0.0, "dimensions_of_bonding": 3, "is_polar": false, "nearest_neighbours_Å": {"H–O": 0.97, "Se–O": 1.71, "Cu–O": 1.95}, "neighbours": {"Cu": "5 O (3 at 1.95, 1 at 1.99 and 1 at 2.30 Å) [CuO₅ square pyramid]", "H1": "1 O at 0.97 Å, facing 1 O at 1.95 Å (O–H···O 155°)", "H2, H3 and H4": "1 O at 0.98 to 1.00 Å, facing 1 O at 1.64 to 1.74 Å (O–H···O 165 to 175°)", "Se": "3 O (2 at 1.71 and 1 at 1.72 Å) [SeO₃ trigonal pyramid]", "O1 and O2": "1 H at 1.64 to 1.66 Å (bonded to another atom), 1 Se at 1.71 to 1.72 Å and 1 Cu at 1.95 Å (Se–O–Cu 118 to 120°)", "O3": "2 H at 0.97 and 0.98 Å (103° apart) and 1 Cu at 2.30 Å", "O4": "2 H at 1.00 Å (106° apart) and 1 Cu at 1.99 Å", "O5": "1 Se at 1.71 Å and 1 Cu at 1.95 Å (Se–O–Cu 118°)"}, "lowest_mixture_of_other_formulas": [{"formula": "Cu2(SeO3)2·H2O", "space_group": "P2_1/c", "share_of_atoms": 0.591, "formation_energy_eV_per_atom": -0.851, "structure_is_from": "the Materials Project"}, {"formula": "H2O", "space_group": "Cmc2_1", "share_of_atoms": 0.409, "formation_energy_eV_per_atom": -1.045, "structure_is_from": "the Materials Project"}], "energy_above_that_mixture_meV_per_atom": -8}, "measured": ["Measured at an unlisted temperature: a = 6.674 Å, b = 7.398 Å and c = 9.161 Å (Robinson et al., American Mineralogist 77, 834, 1992; COD 9001490). The relaxed volume is 1.3% smaller. In the measured cell, the relaxed fractional coordinates put every atom but H within 0.06 Å of its measured place, and every H within 0.37 Å. A measured place of H is often rough, above all where it was found with X-rays, which hardly see H and put it too near the atom that it is bonded to.", "Measured: density 3.3 g/cm³ (orthorhombic).", "Measured: density 3.31 g/cm³ (chalcomenite).", "Measured: formation enthalpy -998.6 kJ/mol for CuSeO3(H2O)2, or -0.94089 eV/atom (single crystal, 298.15 K, reaction calorimetry).", "Measured: formation enthalpy -998.6 kJ/mol for CuSeO3(H2O)2 (single crystal, 298.15 K, reaction calorimetry).", "Measured: volume 10.24 Å³/atom (diffraction).", "Measured: volume 10.28 Å³/atom (diffraction)."], "notes_on_the_results": {"notes": ["DFT reaches this structure both by itself and after a learned potential has taken the relaxation's first steps. No distortion of lower symmetry was looked for, except any that an order of spins or orbitals brings, so the crystal may be unstable against one.", "Through its 5 O, Cu shares corners with 3 Se. Through its 3 O, Se shares corners with 3 Cu.", "The relaxed crystal is itself among the listed phases, one from the Materials Project, and the Materials Project or the COD lists a sample in its space group.", "The band gap is indirect, from a point near k = (0.37, 0.22, 0) to the zone-boundary point k = (0.5, 0, 0). At their nearest, the two edges' k-points lie 0.22 Å⁻¹ apart. The least direct gap lies at a point near k = (0.4, 0.17, 0). Here k is in the reciprocal axes of the conventional cell.", "Without a U, the gap in r²SCAN of a compound with moments on an open d shell can be several times too narrow."]}, "run_times": {"relaxation_and_ground_state": ["The learned potential PET-MAD, first guess at the structure, which DFT may not use (44 atoms): 19 s on 4 vCPUs (AMD EPYC).", "r²SCAN single point, 18 runs (spin-polarised): from 14 s (44 atoms, 24 k-points, light settings) to 71 s (44 atoms, 96 k-points) on 16 vCPUs (AMD EPYC), summing to 8.9 min.", "r²SCAN single point (44 atoms, 24 k-points, light settings): 21 s on 4 vCPUs (AMD EPYC).", "r²SCAN relaxation, 2 runs (44 atoms, spin-polarised): 39 s (3×3×3 k-mesh, 8 steps) and 44 s (24 k-points, 7 steps) on 16 vCPUs (AMD EPYC).", "r²SCAN single point with band energies, 2 runs (44 atoms, 96 k-points, spin-polarised): 96 s (bands at 33 k-points) and 1.8 min (bands at 77 k-points) on 16 vCPUs (AMD EPYC).", "Together these used 3.7 vCPU-hours."]}}